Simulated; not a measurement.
{"formula": "Ag3SeF2", "space_group": "Immm", "property": "surface energy and work function", "of": {"face": "(0 1 1)", "terminations": ["F, with Ag at 0.66 Å beneath it as cut", "Ag, with F at 0.87 Å beneath it as cut"]}, "method": {"name": "r²SCAN on a slab", "program": "dft", "known_error": "In our r²SCAN tests, work functions were 0.2 eV too low on average and up to 0.7 (37 faces of 16 crystals), and five elements' mean surface energies within 21% of measurement; compounds' are untested."}, "notes": ["The surface stress is rough: in our test on one face of a metal, it went from 0.8 to 1.9 N/m with the mesh and the thickness.", "The cut breaks 18.8 Ag–F (2.62 to 2.68 Å) and 4.7 Ag–Se (2.62 Å) bonds per nm², for the two new faces together.", "The slab's two sides differ, so its energy and stress are their means, and any pair of numbers is in the order of the terminations.", "The slab is bare and stoichiometric. A learned potential (PET-OMat) chose its cut and starting positions, from which r²SCAN relaxed it, with its middle held. A reconstruction may have been missed, and no other thickness was tried."], "caution": "Some of these results are doubtful; see the notes after them.", "structure": {"cell": {"a": 3.452, "b": 5.237, "c": 11.125}, "sites": [["Ag", "2a", 0, 0, 0], ["Ag", "4i", 0, 0, 0.3228], ["Se", "2d", 0.5, 0, 0.5], ["F", "4j", 0.5, 0, 0.1841]], "relaxed_in": "r²SCAN", "starting_structure": "a calculated one from the Alexandria database", "slab": {"atoms": 18, "thickness_A": 14.2, "surface_cell": {"a": 3.45, "b": 6.39, "gamma": 74.3}}}, "values": {"mean_surface_energy_J_per_m2": 0.45, "work_function_eV": [6.08, 4.96], "mean_tensile_surface_stress_averaged_over_directions_N_per_m": -0.4, "outer_atoms_move_out_from_slab_middle_A": [{"F": -0.31}, {"Ag": -0.76}]}, "ground_state": {"method": "r²SCAN", "program": "dft", "energy_above_hull_meV_per_atom": 0, "magnetic_order": "none"}, "notes_on_the_results": {"notes": ["Relaxing moves Ag atoms by up to 1.1 Å, so the values are of a face that has rearranged, and may no longer end as it was cut.", "Another cut of this face gives 0.42 J/m²."]}, "run_times": {"this_property": ["The learned potential PET-OMat, first guess at the structure, which DFT may not use (6 atoms): 9 s on 4 vCPUs (AMD EPYC).", "The learned potential PET-OMat, screening and relaxations of candidate slabs, 3 runs (at most 112 atoms): from 2.4 min (1 face) to 14 min (14 faces) on 16 vCPUs (AMD EPYC), summing to 19 min.", "r²SCAN relaxation in a fixed cell, 4 runs (cell with vacuum): from 30 s (18 atoms, 66 k-points, 6 steps) to 64 s (36 atoms, 36 k-points, 6 steps) on 16 vCPUs (AMD EPYC), summing to 3.2 min.", "r²SCAN single point, 8 runs: from 18 s (6 atoms, 2,016 k-points) to 2.1 min (36 atoms, 72 k-points, cell with vacuum) on 16 vCPUs, summing to 7.3 min.", "Together these used 7.9 vCPU-hours.", "These runs were for 4 cuts of its faces together."]}}